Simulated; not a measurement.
{"formula": "Hf3Zr3FeAl2", "space_group": "P-62m", "property": "electric field gradients and quadrupole couplings", "method": {"name": "r²SCAN", "program": "dft", "known_error": "In our tests on 74 crystals, none a known magnet or with a U, 83 quadrupole couplings lay typically 10% from the measured ones, but small ones can be far off, and in four salts with nearly degenerate d orbitals Fe's Mössbauer splittings were mostly 1.6 to 3 times too large."}, "notes": ["The gradients are for atoms at rest. Vzz is the tensor's principal value of largest size. A coupling is the size of eQVzz/h, for the isotope's tabulated quadrupole moment Q (Stone, IAEA, INDC(NDS)-0833, 2021).", "Spin–orbit coupling is left out, which can move the gradients at and beside Hf. In our tests it moved some heavy elements' by next to nothing, and Bi's in Bi₂Se₃ by over half.", "The remaining notes are on the crystal's structure and ground state.", "r²SCAN puts the magnetic metals Cr, Fe and Co too low in energy beside many of their compounds, so one that has been made can seem unstable, most of all where that element is among its competing phases.", "r²SCAN can give a metal moments that are too large, or that the real one lacks, and can choose the wrong order."], "caution": "Some of these results are doubtful; see the notes after them.", "structure": {"cell": {"a": 7.917, "c": 3.288}, "sites": [["Hf", "3f", 0.3944, 0, 0], ["Zr", "3g", 0.7466, 0, 0.5], ["Fe", "1a", 0, 0, 0], ["Al", "2d", "1/3", "2/3", 0.5]], "relaxed_in": "r²SCAN", "starting_structure": "a calculated one from the Open Quantum Materials Database"}, "values": {"sites": {"Hf": {"Vzz_1e21_V_per_m2": -22.1, "asymmetry": 0.39, "isotope": "177Hf", "quadrupole_coupling_size_MHz": 1800, "highest_NQR_line_MHz": 380}, "Zr": {"Vzz_1e21_V_per_m2": 2.09, "asymmetry": 0.26, "isotope": "91Zr", "quadrupole_coupling_size_MHz": 8.91, "highest_NQR_line_MHz": 2.64}, "Fe": {"Vzz_1e21_V_per_m2": 7.9, "asymmetry": 0.0}, "Al": {"Vzz_1e21_V_per_m2": 3.11, "asymmetry": 0.01, "Vzz_axis": "along c", "isotope": "27Al", "quadrupole_coupling_size_MHz": 11.0, "highest_NQR_line_MHz": 3.31}}}, "ground_state": {"method": "r²SCAN", "program": "dft", "energy_above_hull_meV_per_atom": 65, "magnetic_order": "antiferromagnetic"}, "notes_on_the_results": {"notes": ["By Löwdin's projections, Al's p orbital along the axis of Vzz holds 0.72 electrons, and the two across it 0.93 each on average. These counts move charge from anions to cations, so they compare only between sites with like neighbours, and to about 0.03 electron. In our tests such counts followed large changes of a gradient, but not always those of about 10%.", "At Hf, Zr and Fe, a coarser mesh of k-points may change the gradient by up to a quarter, or by 0.04 × 10²¹ V/m² where it is small.", "The gradients are those of the magnetic state, whose order, uneven filling of the orbitals or slight distortion can give a site a gradient or an asymmetry that the structure's symmetry forbids. Where it makes a site's atoms differ, the largest is given. Vzz runs from +1.91 to +2.09 at Zr. An NQR line leaves out the hyperfine field of that order, which would split it."]}, "run_times": {"this_property": ["r²SCAN single point with electric field gradients, 2 runs (18 atoms, spin-polarised): 85 s (240 k-points) and 2.8 min (540 k-points) on 16 vCPUs (AMD EPYC).", "r²SCAN single point (18 atoms, 360 k-points, spin-polarised): 4.6 min on 16 vCPUs (Intel Xeon).", "Together these used 2.4 vCPU-hours."]}}